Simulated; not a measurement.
{"formula": "Cu2InGaTe2Se2", "space_group": "C2", "property": "electric field gradients and quadrupole couplings", "method": {"name": "r²SCAN+rVV10", "program": "dft", "known_error": "In our tests on 74 crystals, 83 quadrupole couplings of various elements lay typically 10% from the measured ones, and within 25% four times in five, though small ones can be far off."}, "notes": ["The gradients are for atoms at rest. Vzz is the tensor's principal value of largest size. A coupling is the size of eQVzz/h, for the isotope's tabulated quadrupole moment Q (Stone, IAEA, INDC(NDS)-0833, 2021). A site's number counts its element's sites in the structure's order.", "Spin–orbit coupling is left out, which can move the gradients at and beside In and Te. In our tests it moved some heavy elements' by next to nothing, and Bi's in Bi₂Se₃ by over half.", "The remaining notes are on the crystal's structure and ground state.", "The ground state's two gaps alone don't show whether spin–orbit coupling has inverted the bands.", "r²SCAN+rVV10 puts Cu's and Ag's filled d levels too high, so such a compound's gap is typically 0.6 to 1.1 eV too narrow, and can close.", "With spin–orbit coupling a gap in r²SCAN+rVV10 is usually too narrow, unless the bands are inverted, so it needn't be nearer the real one than the gap without."], "values": {"sites": {"Cu1": {"Vzz_1e21_V_per_m2": 0.73, "asymmetry": 0.53, "Vzz_axis": "at 87° to its shortest bond (to Se)", "isotope": "63Cu", "quadrupole_coupling_size_MHz": 3.88, "highest_NQR_line_MHz": 2.03}, "Cu2": {"Vzz_1e21_V_per_m2": 1.12, "asymmetry": 0.55, "Vzz_axis": "along b", "isotope": "63Cu", "quadrupole_coupling_size_MHz": 5.95, "highest_NQR_line_MHz": 3.12}, "In": {"Vzz_1e21_V_per_m2": 1.87, "asymmetry": 0.79, "isotope": "115In", "quadrupole_coupling_size_MHz": 34.9, "highest_NQR_line_MHz": 5.52}, "Ga": {"Vzz_1e21_V_per_m2": -1.4, "asymmetry": 0.02, "isotope": "69Ga", "quadrupole_coupling_size_MHz": 5.81, "highest_NQR_line_MHz": 2.9}, "Te": {"Vzz_1e21_V_per_m2": -26.1, "asymmetry": 0.8}, "Se": {"Vzz_1e21_V_per_m2": -16.3, "asymmetry": 0.57}}}, "structure": {"cell": {"a": 8.336, "b": 11.744, "c": 5.893, "beta": 134.89}, "sites": [["Cu", "2a", 0, 0, 0], ["Cu", "2b", 0, 0.2748, 0.5], ["In", "2a", 0, 0.5055, 0], ["Ga", "2b", 0, 0.769, 0.5], ["Te", "4c", 0.2236, 0.1433, 0.9858], ["Se", "4c", 0.2354, 0.8826, 0.4725]], "relaxed_in": "r²SCAN+rVV10", "starting_structure": "a calculated one from the Materials Project"}, "ground_state": {"method": "r²SCAN+rVV10", "program": "dft", "energy_above_hull_meV_per_atom": 34, "magnetic_order": "none"}, "notes_on_the_results": {"notes": ["By Löwdin's projections, Cu1's d orbitals hold 9.83 electrons, and dxy + dx²−y² − (dxz + dyz)/2 − dz² is −0.01, with z along the axis of Vzz; Cu2's d orbitals hold 9.84 electrons, and dxy + dx²−y² − (dxz + dyz)/2 − dz² is 0.00, with z along the axis of Vzz. These counts move charge from anions to cations, so they compare only between sites with like neighbours, and to about 0.03 electron. A positive imbalance makes Vzz more positive, but uneven p orbitals, which aren't counted, often outweigh it."]}, "run_times": {"this_property": ["r²SCAN+rVV10 single point with electric field gradients (8 atoms, 200 k-points): 60 s on 4 vCPUs (AMD EPYC).", "r²SCAN+rVV10 single point (8 atoms, 200 k-points): 50 s on 4 vCPUs (AMD EPYC).", "Together these used 7.3 vCPU-minutes."]}}